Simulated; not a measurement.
{"formula": "ZnMnSn2O6", "space_group": "R3", "property": "relaxed structure and formation energy", "method": {"name": "r²SCAN+U (U = 1.7 eV on Mn)", "program": "dft", "known_error": "On oxides and halides with a U in our tests, it missed measured formation enthalpies by 0.03 eV per atom and volumes by 1% on average. Its competing phases and elements may have used any of our builds. Put on one zero, their energies agreed within 0.13 meV per atom in nine of ten, but about one magnetic run in fifty ended in another state."}, "notes": ["A learned potential took the relaxation's first steps, and DFT finished it. No distortion of lower symmetry was looked for, except any that an order of spins or orbitals brings, so the crystal may be unstable against one.", "The values with spin–orbit coupling rest on a further run, with no atom moved and the spins started along c. All the others leave it out.", "The hull is built from a list of measured and predicted phases of these elements, in the same method. Most of those were relaxed by a learned potential and then loosely by DFT, which in a few left the potential's cell as it was.", "The energies of the metals with a U, and of O₂, F₂ and Cl₂, each have a shift that is fitted to measured formation enthalpies.", "A label such as Sn1 counts that element's sites, in the structure's order.", "The formation energy is relative to hcp Zn, Mn's fitted energy, grey Sn and O₂'s fitted energy.", "Our list of phases has no other structure of this formula, so none was compared.", "Its gap is called direct or indirect in the zone of the magnetic cell, which is twice as large as the crystal's primitive cell and folds its bands.", "In our tests on oxides of divalent Mn or Ni, the gap in r²SCAN with a U was mostly too narrow, by up to 1.8 eV.", "r²SCAN+U can choose the wrong magnetic order, or give one to a crystal that really has none."], "values": {"formation_energy_eV_per_atom": -1.892, "energy_above_hull_meV_per_atom": 33, "band_gap_eV": 1.21, "gap_is_direct": true, "least_direct_gap_eV": 1.21, "density_g_per_cm3": 6.41, "volume_Å3_per_atom": 11.75, "magnetic_order": "antiferromagnetic", "kind_of_order_is_decided_in_this_method": true, "net_moment_μB_per_formula_unit": 0.0, "formation_energy_with_spin_orbit_eV_per_atom": -1.887, "band_gap_with_spin_orbit_eV": 1.21, "dimensions_of_bonding": 3, "is_polar": true, "nearest_neighbours_Å": {"Sn–O": 2.03, "Zn–O": 2.04, "Mn–O": 2.11}, "neighbours": {"Zn": "6 O (3 at 2.04 and 3 at 2.31 Å) [ZnO₆ octahedron, uneven bonds, angles 73 to 106°]", "Mn": "6 O (3 at 2.11 and 3 at 2.33 Å) [MnO₆ octahedron, uneven bonds, angles 75 to 107°]", "Sn1": "6 O (3 at 2.03 and 3 at 2.13 Å) [SnO₆ octahedron, angles 83 to 101°]", "Sn2": "6 O (3 at 2.05 and 3 at 2.11 Å) [SnO₆ octahedron, angles 82 to 102°]", "O1": "1 Zn at 2.04 Å, 2 Sn at 2.05 and 2.13 Å and 1 Mn at 2.33 Å", "O2": "2 Sn at 2.03 and 2.11 Å, 1 Mn at 2.11 Å and 1 Zn at 2.31 Å"}, "shortest_distances_of_other_pairs_Å": {"Mn–Sn": 3.04, "Zn–Sn": 3.06, "Sn–Sn": 3.12, "Zn–Mn": 3.21}, "lowest_mixture_of_other_formulas": [{"formula": "ZnMnSnO4", "space_group": "P4_122", "share_of_atoms": 0.7, "formation_energy_eV_per_atom": -1.907, "structure_is_from": "OQMD"}, {"formula": "SnO2", "space_group": "P4_2/mnm", "share_of_atoms": 0.3, "formation_energy_eV_per_atom": -1.968, "structure_is_from": "the Materials Project"}], "energy_above_that_mixture_meV_per_atom": 33}, "structure": {"cell": {"a": 5.34, "c": 14.278}, "sites": [["Zn", "3a", 0, 0, 0], ["Mn", "3a", 0, 0, 0.2718], ["Sn", "3a", 0, 0, 0.4848], ["Sn", "3a", 0, 0, 0.786], ["O", "9b", 0.0058, 0.6978, 0.3885], ["O", "9b", 0.0453, 0.3595, 0.5493]], "relaxed_in": "r²SCAN+U (U = 1.7 eV on Mn)", "before_relaxation": {"source": "a calculated one, made by putting other elements into a structure from the Materials Project or the Crystallography Open Database and relaxing it with the learned potential PET-OMat", "space_group": "R3", "cell": {"a": 5.411, "c": 14.515}, "sites": [["Zn", "3a", 0, 0, 0], ["Mn", "3a", 0, 0, 0.2722], ["Sn", "3a", 0, 0, 0.4841], ["Sn", "3a", 0, 0, 0.785], ["O", "9b", 0.0071, 0.6994, 0.3868], ["O", "9b", 0.0437, 0.36, 0.5476]]}}, "notes_on_the_results": {"notes": ["Through its 6 O, Zn shares a face with 1 Sn, edges with 3 Mn, and corners with 9 Sn. Through its 6 O, Mn shares a face with 1 Sn, edges with 3 Zn, and corners with 9 Sn. Through its 6 O, Sn1 shares a face with 1 Mn, edges with 3 Sn, and corners with 6 Zn and 3 Mn. Through its 6 O, Sn2 shares a face with 1 Zn, edges with 3 Sn, and corners with 3 Zn and 6 Mn.", "Occupations of the d shells' natural orbitals, out of 1 for each spin, with U = 1.7 eV on Mn: Mn, majority 1.00 × 3, 0.99 × 2 and minority 0.08 × 2, 0.03 × 3."]}, "run_times": {"relaxation_and_ground_state": ["r²SCAN+U single point, 6 runs (spin-polarised): from 10 s (10 atoms, 108 k-points, light settings) to 29 s (10 atoms, 7×7×7 k-mesh) on 4 vCPUs (AMD EPYC), summing to 92 s.", "r²SCAN+U single point, 4 runs (spin-polarised): from 10 s (20 atoms, 54 k-points, light settings) to 43 s (20 atoms, 200 k-points) on 16 vCPUs (AMD EPYC), summing to 80 s.", "r²SCAN+U relaxation (10 atoms, 196 k-points, spin-polarised, 6 steps): 13 s on 16 vCPUs (AMD EPYC).", "r²SCAN+U single point with band energies, 3 runs (20 atoms, spin-polarised): from 11 s (24 k-points, bands at 12 k-points) to 63 s (200 k-points, bands at 144 k-points) on 16 vCPUs (AMD EPYC), summing to 2.0 min.", "r²SCAN+U+SOC single point with band energies (20 atoms, 24 k-points, bands at 12 k-points): 79 s on 16 vCPUs (AMD EPYC).", "Together these used 85 vCPU-minutes."]}}